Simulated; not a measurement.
{"formula": "Nb12PtSn3", "space_group": "Pmmm", "property": "relaxed structure and formation energy", "method": {"name": "r²SCAN", "program": "dft", "known_error": "On alloys and other crystals with few anions or none in our tests, it missed measured formation enthalpies by 0.05 eV per atom and volumes by 1.5% on average. Its competing phases and elements may have used any of our builds. Put on one zero, their energies agreed within 0.13 meV per atom in nine of ten, but about one magnetic run in fifty ended in another state."}, "notes": ["A learned potential took the relaxation's first steps, and DFT finished it. No distortion of lower symmetry was looked for, except any that an order of spins or orbitals brings, so the crystal may be unstable against one.", "The values with spin–orbit coupling rest on a further run, with no atom moved. All the others leave it out.", "The hull is built from a list of measured and predicted phases of these elements, in the same method. Most of those were relaxed by a learned potential and then loosely by DFT, which in a few left the potential's cell as it was.", "In our tests the cohesive energies of 22 transition metals missed by 0.4 eV per atom on average, and a compound carries its elements' errors in proportion.", "The states at the Fermi level are averaged over about 0.1 eV.", "A label such as Nb1 counts that element's sites, in the structure's order.", "The formation energy is relative to bcc Nb, fcc Pt and grey Sn.", "Our list of phases has no other structure of this formula, so none was compared.", "r²SCAN puts grey tin, the reference for Sn, about 0.1 eV per atom too far below white tin, the metal (against the real difference in Mehl et al., arXiv:2010.07168). So a metal's formation energy can be about 0.1 eV too high for each Sn atom, as our fit to measured intermetallics also finds, with a wide scatter. That changes its energy above the hull only where elemental Sn is a competing phase."], "values": {"formation_energy_eV_per_atom": -0.274, "energy_above_hull_meV_per_atom": 10, "cohesive_energy_eV_per_atom": 6.06, "band_gap_eV": 0.0, "states_at_fermi_level_per_eV_per_atom": 1.06, "unenhanced_sommerfeld_coefficient_mJ_per_K2_per_mol_of_atoms": 2.49, "density_g_per_cm3": 9.46, "volume_Å3_per_atom": 18.28, "magnetic_order": "none", "formation_energy_with_spin_orbit_eV_per_atom": -0.278, "band_gap_with_spin_orbit_eV": 0.0, "states_at_fermi_level_with_spin_orbit_per_eV_per_atom": 1.03, "dimensions_of_bonding": 3, "is_polar": false, "nearest_neighbours_Å": {"Nb–Nb": 2.47, "Nb–Pt": 2.9, "Nb–Sn": 2.91}, "neighbours": {"Nb1 and Nb3": "10 Nb (2 at 2.47 to 2.70 and 8 at 3.18 to 3.24 Å), 2 Pt at 2.91 to 2.92 Å and 2 Sn at 2.98 Å", "Nb2 and Nb4": "10 Nb (2 at 2.56 to 2.75 and 8 at 3.22 to 3.30 Å) and 4 Sn at 2.91 to 2.97 Å", "Nb5": "10 Nb (2 at 2.60 to 2.64 and 8 at 3.18 to 3.30 Å), 1 Pt at 2.90 Å and 3 Sn (2 at 2.95 and 1 at 3.00 Å)", "Pt": "12 Nb (4 at 2.90, 4 at 2.91 and 4 at 2.92 Å) [distorted icosahedron]", "Sn1 and Sn2": "12 Nb at 2.91 to 3.00 Å [icosahedron]"}, "lowest_mixture_of_other_formulas": [{"formula": "Nb3Sn", "space_group": "Pm-3n", "share_of_atoms": 0.75, "formation_energy_eV_per_atom": -0.226, "structure_is_from": "the Materials Project"}, {"formula": "Nb3Pt", "space_group": "Pm-3n", "share_of_atoms": 0.25, "formation_energy_eV_per_atom": -0.457, "structure_is_from": "the Materials Project"}], "energy_above_that_mixture_meV_per_atom": 10}, "structure": {"cell": {"a": 5.24, "b": 5.272, "c": 10.587}, "sites": [["Nb", "2m", 0, 0.2564, 0], ["Nb", "2n", 0, 0.2428, 0.5], ["Nb", "2s", 0.5, 0, 0.1168], ["Nb", "2s", 0.5, 0, 0.3703], ["Nb", "4x", 0.2519, 0.5, 0.2446], ["Pt", "1f", 0.5, 0.5, 0], ["Sn", "1h", 0.5, 0.5, 0.5], ["Sn", "2q", 0, 0, 0.2504]], "relaxed_in": "r²SCAN", "before_relaxation": {"source": "a calculated one, made by putting other elements into a structure from the Materials Project or the Crystallography Open Database and relaxing it with the learned potential PET-OMat", "space_group": "Pmmm", "cell": {"a": 5.287, "b": 5.302, "c": 10.607}, "sites": [["Nb", "2m", 0, 0.2559, 0], ["Nb", "2n", 0, 0.2479, 0.5], ["Nb", "2s", 0.5, 0, 0.1184], ["Nb", "2s", 0.5, 0, 0.3701], ["Nb", "4x", 0.2521, 0.5, 0.2435], ["Pt", "1f", 0.5, 0.5, 0], ["Sn", "1h", 0.5, 0.5, 0.5], ["Sn", "2q", 0, 0, 0.251]]}}, "notes_on_the_results": {"notes": ["The relaxed crystal is itself among the listed phases, one from Alexandria.", "No lower state came from starting with parallel or opposed spins."]}, "run_times": {"relaxation_and_ground_state": ["The learned potential PET-MAD, first guess at the structure, which DFT may not use (16 atoms): 12 s on 4 vCPUs (Intel Xeon).", "r²SCAN single point, 3 runs (16 atoms): from 20 s (128 k-points, light settings) to 30 s (36 k-points, spin-polarised) on 4 vCPUs (AMD EPYC), summing to 71 s.", "r²SCAN single point, 18 runs: from 14 s to 38 s (both of those: 16 atoms, 144 k-points, spin-polarised, light settings) on 16 vCPUs (AMD EPYC), summing to 5.8 min.", "r²SCAN relaxation (16 atoms, 144 k-points, 6 steps): 25 s on 16 vCPUs (AMD EPYC).", "r²SCAN single point with band energies (16 atoms, 168 k-points, bands at 162 k-points): 20 s on 16 vCPUs (AMD EPYC).", "r²SCAN single point with density of states (16 atoms, 64 k-points, 512-point k-mesh for the density of states): 15 s on 16 vCPUs (AMD EPYC).", "r²SCAN+SOC single point with density of states (16 atoms, 64 k-points, 512-point k-mesh for the density of states): 50 s on 16 vCPUs (AMD EPYC).", "Together these used 2.1 vCPU-hours."]}}